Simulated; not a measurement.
{"material": "amorphous B₀.₆Zn₀.₄O₁.₃ on 4H-SiC", "family": "amorphous insulators on GaN and silicon carbide", "design": {"channel": "4H-SiC", "host": "B", "guest": "Zn", "share": 0.4, "nitrogen": 0}, "what": "one periodic stack of amorphous B₀.₆Zn₀.₄O₁.₃ and 4H-SiC(0001), with two interfaces", "formula": "Zn21B32C120H24O81Si120", "method": "Quenched from the melt with the learned potential PET-MAD, and partly relaxed in r²SCAN with the channel's inner planes held. The barriers use this stack's line-up, HSE06 edges for the channel, and dielectric-dependent PBE0 edges for the vibrating glass. The channel is two mirrored halves, whose backs are capped with hydrogen and face each other across a gap.", "check_against_measurements": {"summary": "Barriers for holes were compared with 18 photoemission values from three groups, mostly of simple oxides on GaN. A change of insulator within one group's values was 0.63 eV off, against 1.03 eV for predicting no change, but among the metal oxides alone it was hardly better than predicting no change. Barriers for electrons failed the same check (1.6 eV off, no better than no change), and oxynitrides, the interface's own dipole and the other properties are unchecked.", "properties": {"barrier for holes": {"bar": "missed, with an error in a change of 0.63 eV, where 0.5 was allowed and predicting no change gives 1.03", "least_change_taken_as_resolved": "0.65 eV"}}, "failed": {"barrier for electrons": "an error in a change of 1.63 eV, against a bar of 0.50 and 1.60 for predicting no change"}}, "known_limit": "Against 12 measured cases on GaN and SiC, ten of this method's conduction edges were within about 0.8 eV, as often high as low. MgO's was about 3 eV too low, and that of an oxide of Al and Ti 1.5 eV too high. So a change in the barrier for electrons between insulators was no better than predicting none.", "caveats": ["By our own rule, a cell is partly crystallised if its cations' strongest Bragg peak is over half a perfect crystal's. Glassy ones have 0.15 to 0.4 of it, and some lie between.", "The hybrid's gaps of these glasses can miss those of real films by about 2 eV either way. Silica's is 9.9 eV against a measured 8.9 (Afanas'ev and Stesmans, 2000), and MgO's barriers on GaN are 2.3 eV for holes and 0.1 for electrons, against a measured 1.2 and 2.8 (Supardan and colleagues, 2019)."], "quench_ps": 13.8, "partly_crystallised": false, "strongest_bragg_peak_of_the_cations": 0.166, "barriers_ev": {"electrons": 0.308, "holes": 3.429}, "r2scan_gap_at_one_k_point_ev": 2.641, "largest_force_left_ev_angstrom": 0.078, "structure_from_learned_potential": {"lattice_angstrom": [[9.228, 5.328, 0.0], [-9.228, 5.328, 0.0], [0.0, 0.0, 48.187]], "sites_fractional": [["Si", 0.0031, 0.5039, 0.5688], ["Si", 0.1634, 0.8381, 0.5693], ["Si", 0.9977, 0.0061, 0.5696], ["Si", 0.1726, 0.3386, 0.5686], ["Si", 0.3357, 0.6732, 0.5692], ["Si", 0.3323, 0.1669, 0.5704], ["Si", 0.4935, 0.4984, 0.5677], ["Si", 0.6668, 0.8337, 0.5671], ["Si", 0.5019, 0.0053, 0.5681], ["Si", 0.6663, 0.3381, 0.5686], ["Si", 0.8288, 0.6699, 0.5676], ["Si", 0.831, 0.1699, 0.5698], ["C", 0.1674, 0.6719, 0.5562], ["C", 0.3323, 0.0013, 0.5558], ["C", 0.1664, 0.1687, 0.556], ["C", 0.3327, 0.5057, 0.5548], ["C", 0.5022, 0.8377, 0.5555], ["C", 0.498, 0.3339, 0.5558], ["C", 0.6621, 0.6648, 0.5547], ["C", 0.8321, 0.0039, 0.5558], ["C", 0.6679, 0.1721, 0.5555], ["C", 0.8348, 0.505, 0.5562], ["C", 0.9966, 0.8372, 0.5563], ["C", 0.0013, 0.3348, 0.5567], ["Si", 0.167, 0.6678, 0.5168], ["Si", 0.333, 0.0002, 0.5168], ["Si", 0.1666, 0.1668, 0.5169], ["Si", 0.333, 0.5011, 0.5162], ["Si", 0.5001, 0.8339, 0.5164], ["Si", 0.4991, 0.3327, 0.5167], ["Si", 0.6655, 0.6659, 0.5159], ["Si", 0.8335, 0.0012, 0.5166], ["Si", 0.6668, 0.1675, 0.5165], ["Si", 0.8337, 0.501, 0.5166], ["Si", 0.9997, 0.8343, 0.5167], ["Si", 0.0002, 0.3333, 0.517], ["C", 0.1667, 0.5, 0.5035], ["C", 0.3333, 0.8333, 0.5035], ["C", 0.1667, 1.0, 0.5035], ["C", 0.3333, 0.3333, 0.5035], ["C", 0.5, 0.6667, 0.5035], ["C", 0.5, 0.1667, 0.5035], ["C", 0.6667, 0.5, 0.5035], ["C", 0.8333, 0.8333, 0.5035], ["C", 0.6667, 1.0, 0.5035], ["C", 0.8333, 0.3333, 0.5035], ["C", 0.0, 0.6667, 0.5035], ["C", 0.0, 0.1667, 0.5035], ["Si", 0.1667, 0.5, 0.4642], ["Si", 0.3333, 0.8333, 0.4642], ["Si", 0.1667, 1.0, 0.4642], ["Si", 0.3333, 0.3333, 0.4642], ["Si", 0.5, 0.6667, 0.4642], ["Si", 0.5, 0.1667, 0.4642], ["Si", 0.6667, 0.5, 0.4642], ["Si", 0.8333, 0.8333, 0.4642], ["Si", 0.6667, 1.0, 0.4642], ["Si", 0.8333, 0.3333, 0.4642], ["Si", 0.0, 0.6667, 0.4642], ["Si", 0.0, 0.1667, 0.4642], ["C", 0.1667, 0.6667, 0.4511], ["C", 0.3333, 0.0, 0.4511], ["C", 0.1667, 0.1667, 0.4511], ["C", 0.3333, 0.5, 0.4511], ["C", 0.5, 0.8333, 0.4511], ["C", 0.5, 0.3333, 0.4511], ["C", 0.6667, 0.6667, 0.4511], ["C", 0.8333, 0.0, 0.4511], ["C", 0.6667, 0.1667, 0.4511], ["C", 0.8333, 0.5, 0.4511], ["C", 0.0, 0.8333, 0.4511], ["C", 0.0, 0.3333, 0.4511], ["Si", 0.1667, 0.6667, 0.4119], ["Si", 0.3333, 0.0, 0.4119], ["Si", 0.1667, 0.1667, 0.4119], ["Si", 0.3333, 0.5, 0.4119], ["Si", 0.5, 0.8333, 0.4119], ["Si", 0.5, 0.3333, 0.4119], ["Si", 0.6667, 0.6667, 0.4119], ["Si", 0.8333, 0.0, 0.4119], ["Si", 0.6667, 0.1667, 0.4119], ["Si", 0.8333, 0.5, 0.4119], ["Si", 0.0, 0.8333, 0.4119], ["Si", 0.0, 0.3333, 0.4119], ["C", 1.0, 0.5, 0.399], ["C", 0.1667, 0.8333, 0.399], ["C", 0.0, 0.0, 0.399], ["C", 0.1667, 0.3333, 0.399], ["C", 0.3333, 0.6667, 0.399], ["C", 0.3333, 0.1667, 0.399], ["C", 0.5, 0.5, 0.399], ["C", 0.6667, 0.8333, 0.399], ["C", 0.5, 1.0, 0.399], ["C", 0.6667, 0.3333, 0.399], ["C", 0.8333, 0.6667, 0.399], ["C", 0.8333, 0.1667, 0.399], ["Si", 1.0, 0.5, 0.3597], ["Si", 0.1667, 0.8333, 0.3597], ["Si", 0.0, 0.0, 0.3597], ["Si", 0.1667, 0.3333, 0.3597], ["Si", 0.3333, 0.6667, 0.3597], ["Si", 0.3333, 0.1667, 0.3597], ["Si", 0.5, 0.5, 0.3597], ["Si", 0.6667, 0.8333, 0.3597], ["Si", 0.5, 1.0, 0.3597], ["Si", 0.6667, 0.3333, 0.3597], ["Si", 0.8333, 0.6667, 0.3597], ["Si", 0.8333, 0.1667, 0.3597], ["C", 0.1667, 0.6667, 0.3466], ["C", 0.3333, 0.0, 0.3466], ["C", 0.1667, 0.1667, 0.3466], ["C", 0.3333, 0.5, 0.3466], ["C", 0.5, 0.8333, 0.3466], ["C", 0.5, 0.3333, 0.3466], ["C", 0.6667, 0.6667, 0.3466], ["C", 0.8333, 0.0, 0.3466], ["C", 0.6667, 0.1667, 0.3466], ["C", 0.8333, 0.5, 0.3466], ["C", 0.0, 0.8333, 0.3466], ["C", 0.0, 0.3333, 0.3466], ["H", 0.1667, 0.6667, 0.3244], ["H", 0.3333, 0.0, 0.3244], ["H", 0.1667, 0.1667, 0.3244], ["H", 0.3333, 0.5, 0.3244], ["H", 0.5, 0.8333, 0.3244], ["H", 0.5, 0.3333, 0.3244], ["H", 0.6667, 0.6667, 0.3244], ["H", 0.8333, 0.0, 0.3244], ["H", 0.6667, 0.1667, 0.3244], ["H", 0.8333, 0.5, 0.3244], ["H", 0.0, 0.8333, 0.3244], ["H", 0.0, 0.3333, 0.3244], ["Si", 0.0024, 0.4985, 0.0011], ["Si", 0.1636, 0.8353, 0.0006], ["Si", 0.0021, 0.9968, 0.9997], ["Si", 0.1651, 0.3361, 0.0009], ["Si", 0.3345, 0.6684, 0.9993], ["Si", 0.3322, 0.1687, 0.9998], ["Si", 0.5025, 0.5008, 0.0011], ["Si", 0.6692, 0.8366, 0.9995], ["Si", 0.4977, 0.0031, 0.9987], ["Si", 0.6654, 0.3365, 0.0009], ["Si", 0.8259, 0.6594, 0.999], ["Si", 0.8348, 0.1692, 0.0001], ["C", 0.1681, 0.6693, 0.0127], ["C", 0.3319, 0.0008, 0.0132], ["C", 0.1651, 0.1677, 0.0126], ["C", 0.3349, 0.5019, 0.0128], ["C", 0.5011, 0.8369, 0.012], ["C", 0.4991, 0.3339, 0.0142], ["C", 0.6669, 0.6695, 0.0135], ["C", 0.8364, 0.0021, 0.0122], ["C", 0.6658, 0.1679, 0.0122], ["C", 0.8348, 0.4995, 0.0131], ["C", 0.9942, 0.828, 0.013], ["C", 0.9991, 0.3326, 0.0145], ["Si", 0.1672, 0.6676, 0.0521], ["Si", 0.3334, 0.0002, 0.0521], ["Si", 0.1663, 0.1668, 0.052], ["Si", 0.3339, 0.5005, 0.0522], ["Si", 0.5001, 0.834, 0.0517], ["Si", 0.4995, 0.3331, 0.0526], ["Si", 0.667, 0.6676, 0.0523], ["Si", 0.8342, 0.0004, 0.0519], ["Si", 0.6662, 0.1668, 0.0519], ["Si", 0.8337, 0.5001, 0.0522], ["Si", 0.9984, 0.8318, 0.0521], ["Si", 0.9995, 0.3328, 0.0528], ["C", 0.1667, 0.5, 0.0652], ["C", 0.3333, 0.8333, 0.0652], ["C", 0.1667, 1.0, 0.0652], ["C", 0.3333, 0.3333, 0.0652], ["C", 0.5, 0.6667, 0.0652], ["C", 0.5, 0.1667, 0.0652], ["C", 0.6667, 0.5, 0.0652], ["C", 0.8333, 0.8333, 0.0652], ["C", 0.6667, 1.0, 0.0652], ["C", 0.8333, 0.3333, 0.0652], ["C", 0.0, 0.6667, 0.0652], ["C", 0.0, 0.1667, 0.0652], ["Si", 0.1667, 0.5, 0.1045], ["Si", 0.3333, 0.8333, 0.1045], ["Si", 0.1667, 1.0, 0.1045], ["Si", 0.3333, 0.3333, 0.1045], ["Si", 0.5, 0.6667, 0.1045], ["Si", 0.5, 0.1667, 0.1045], ["Si", 0.6667, 0.5, 0.1045], ["Si", 0.8333, 0.8333, 0.1045], ["Si", 0.6667, 1.0, 0.1045], ["Si", 0.8333, 0.3333, 0.1045], ["Si", 0.0, 0.6667, 0.1045], ["Si", 0.0, 0.1667, 0.1045], ["C", 0.1667, 0.6667, 0.1176], ["C", 0.3333, 0.0, 0.1176], ["C", 0.1667, 0.1667, 0.1176], ["C", 0.3333, 0.5, 0.1176], ["C", 0.5, 0.8333, 0.1176], ["C", 0.5, 0.3333, 0.1176], ["C", 0.6667, 0.6667, 0.1176], ["C", 0.8333, 0.0, 0.1176], ["C", 0.6667, 0.1667, 0.1176], ["C", 0.8333, 0.5, 0.1176], ["C", 0.0, 0.8333, 0.1176], ["C", 0.0, 0.3333, 0.1176], ["Si", 0.1667, 0.6667, 0.1568], ["Si", 0.3333, 0.0, 0.1568], ["Si", 0.1667, 0.1667, 0.1568], ["Si", 0.3333, 0.5, 0.1568], ["Si", 0.5, 0.8333, 0.1568], ["Si", 0.5, 0.3333, 0.1568], ["Si", 0.6667, 0.6667, 0.1568], ["Si", 0.8333, 0.0, 0.1568], ["Si", 0.6667, 0.1667, 0.1568], ["Si", 0.8333, 0.5, 0.1568], ["Si", 0.0, 0.8333, 0.1568], ["Si", 0.0, 0.3333, 0.1568], ["C", 1.0, 0.5, 0.1697], ["C", 0.1667, 0.8333, 0.1697], ["C", 0.0, 0.0, 0.1697], ["C", 0.1667, 0.3333, 0.1697], ["C", 0.3333, 0.6667, 0.1697], ["C", 0.3333, 0.1667, 0.1697], ["C", 0.5, 0.5, 0.1697], ["C", 0.6667, 0.8333, 0.1697], ["C", 0.5, 1.0, 0.1697], ["C", 0.6667, 0.3333, 0.1697], ["C", 0.8333, 0.6667, 0.1697], ["C", 0.8333, 0.1667, 0.1697], ["Si", 1.0, 0.5, 0.209], ["Si", 0.1667, 0.8333, 0.209], ["Si", 0.0, 0.0, 0.209], ["Si", 0.1667, 0.3333, 0.209], ["Si", 0.3333, 0.6667, 0.209], ["Si", 0.3333, 0.1667, 0.209], ["Si", 0.5, 0.5, 0.209], ["Si", 0.6667, 0.8333, 0.209], ["Si", 0.5, 1.0, 0.209], ["Si", 0.6667, 0.3333, 0.209], ["Si", 0.8333, 0.6667, 0.209], ["Si", 0.8333, 0.1667, 0.209], ["C", 0.1667, 0.6667, 0.2221], ["C", 0.3333, 0.0, 0.2221], ["C", 0.1667, 0.1667, 0.2221], ["C", 0.3333, 0.5, 0.2221], ["C", 0.5, 0.8333, 0.2221], ["C", 0.5, 0.3333, 0.2221], ["C", 0.6667, 0.6667, 0.2221], ["C", 0.8333, 0.0, 0.2221], ["C", 0.6667, 0.1667, 0.2221], ["C", 0.8333, 0.5, 0.2221], ["C", 0.0, 0.8333, 0.2221], ["C", 0.0, 0.3333, 0.2221], ["H", 0.1667, 0.6667, 0.2443], ["H", 0.3333, 0.0, 0.2443], ["H", 0.1667, 0.1667, 0.2443], ["H", 0.3333, 0.5, 0.2443], ["H", 0.5, 0.8333, 0.2443], ["H", 0.5, 0.3333, 0.2443], ["H", 0.6667, 0.6667, 0.2443], ["H", 0.8333, 0.0, 0.2443], ["H", 0.6667, 0.1667, 0.2443], ["H", 0.8333, 0.5, 0.2443], ["H", 0.0, 0.8333, 0.2443], ["H", 0.0, 0.3333, 0.2443], ["O", 0.6314, 0.8522, 0.7499], ["Zn", 0.16, 0.4039, 0.6692], ["Zn", 0.0769, 0.8954, 0.6945], ["O", 0.0196, 0.9806, 0.9661], ["O", 0.9443, 0.5332, 0.803], ["O", 0.1448, 0.1813, 0.7516], ["O", 0.0203, 0.487, 0.9676], ["O", 0.257, 0.0502, 0.8852], ["O", 0.1752, 0.7889, 0.6866], ["O", 0.4014, 0.2965, 0.8429], ["O", 0.1583, 0.3585, 0.9672], ["O", 0.8199, 0.1691, 0.6038], ["Zn", 0.366, 0.6574, 0.6423], ["O", 0.7648, 0.7756, 0.6427], ["Zn", 0.6525, 0.1764, 0.6224], ["O", 0.8556, 0.3478, 0.8565], ["O", 0.0927, 0.4299, 0.9262], ["B", 0.8714, 0.5161, 0.7338], ["O", 0.2128, 0.2455, 0.8878], ["Zn", 0.0196, 0.5968, 0.6786], ["B", 0.6768, 0.8261, 0.6553], ["O", 0.5074, 0.0104, 0.602], ["O", 0.8724, 0.5849, 0.7091], ["Zn", 0.8309, 0.6041, 0.7837], ["O", 0.6344, 0.4698, 0.9269], ["Zn", 0.6782, 0.1517, 0.8249], ["O", 0.6808, 0.8463, 0.9658], ["B", 0.8825, 0.4634, 0.8729], ["B", 0.0265, 0.5317, 0.6297], ["B", 0.3205, 0.481, 0.7241], ["O", 0.3731, 0.8418, 0.6553], ["Zn", 0.3929, 0.0873, 0.7181], ["B", 0.9619, 0.3954, 0.9146], ["O", 0.105, 0.1708, 0.7022], ["O", 0.2022, 0.4893, 0.7365], ["B", 0.7994, 0.6713, 0.7078], ["Zn", 0.2898, 0.0399, 0.8464], ["Zn", 0.3734, 0.8322, 0.941], ["O", 0.0517, 0.4528, 0.697], ["O", 0.9901, 0.5037, 0.7411], ["O", 0.9889, 0.0073, 0.6037], ["Zn", 0.7352, 0.4971, 0.6291], ["O", 0.1419, 0.5499, 0.6452], ["O", 0.7469, 0.0207, 0.9285], ["O", 0.6066, 0.4254, 0.6607], ["O", 0.3276, 0.1631, 0.6037], ["O", 0.6551, 0.3902, 0.8328], ["O", 0.1553, 0.8505, 0.9664], ["B", 0.0924, 0.133, 0.6742], ["O", 0.0096, 0.5033, 0.6021], ["Zn", 0.3296, 0.8617, 0.6181], ["O", 0.6823, 0.8202, 0.601], ["B", 0.5194, 0.2794, 0.837], ["O", 0.6596, 0.1693, 0.7855], ["O", 0.8763, 0.8073, 0.7004], ["B", 0.6537, 0.8888, 0.9402], ["B", 0.7357, 0.5288, 0.8445], ["O", 0.6553, 0.6032, 0.7153], ["O", 0.3348, 0.4793, 0.6968], ["Zn", 0.4902, 0.1842, 0.9475], ["O", 0.6498, 0.6153, 0.7867], ["O", 0.5264, 0.5046, 0.9673], ["O", 0.8041, 0.6758, 0.6025], ["B", 0.226, 0.9499, 0.9086], ["O", 0.5321, 0.8001, 0.9264], ["B", 0.5834, 0.2995, 0.6735], ["O", 0.1268, 0.0344, 0.6633], ["B", 0.0189, 0.4752, 0.7972], ["O", 0.6716, 0.3435, 0.6023], ["O", 0.6532, 0.3555, 0.967], ["O", 0.3281, 0.1672, 0.9666], ["O", 0.7116, 0.0592, 0.7163], ["O", 0.8397, 0.267, 0.9207], ["O", 0.8425, 0.1835, 0.9665], ["B", 0.8121, 0.1558, 0.9389], ["O", 0.1426, 0.967, 0.8206], ["O", 0.7104, 0.6325, 0.8341], ["Zn", 0.8986, 0.0882, 0.63], ["B", 0.7539, 0.7625, 0.6148], ["Zn", 0.5884, 0.6581, 0.7509], ["B", 0.1498, 0.1308, 0.7265], ["B", 0.2984, 0.1927, 0.8944], ["O", 0.9192, 0.5406, 0.644], ["O", 0.4601, 0.523, 0.8209], ["O", 0.4922, 0.1404, 0.836], ["O", 0.1577, 0.8475, 0.6034], ["O", 0.2498, 0.3967, 0.8484], ["O", 0.0452, 0.2035, 0.6572], ["Zn", 0.5619, 0.4029, 0.7314], ["B", 0.673, 0.9543, 0.7326], ["O", 0.0956, 0.4162, 0.7947], ["O", 0.3014, 0.8852, 0.9107], ["O", 0.5219, 0.272, 0.6997], ["O", 0.4715, 0.488, 0.6018], ["O", 0.0219, 0.2712, 0.8709], ["Zn", 0.5081, 0.526, 0.6744], ["B", 0.0582, 0.8885, 0.8017], ["O", 0.8236, 0.1287, 0.8401], ["O", 0.1962, 0.0313, 0.7235], ["O", 0.7235, 0.9708, 0.6551], ["O", 0.4227, 0.9495, 0.6987], ["B", 0.6591, 0.4971, 0.9557], ["B", 0.3736, 0.4107, 0.838], ["B", 0.4987, 0.4165, 0.9154], ["O", 0.4273, 0.2608, 0.9092], ["O", 0.3457, 0.6913, 0.6026], ["B", 0.5804, 0.1908, 0.7694], ["O", 0.5481, 0.7229, 0.6657], ["O", 0.2056, 0.3548, 0.6024], ["O", 0.9734, 0.8094, 0.7832], ["B", 0.3384, 0.4264, 0.6158], ["O", 0.3324, 0.6647, 0.9655], ["O", 0.6221, 0.2059, 0.6612], ["B", 0.1611, 0.304, 0.869], ["B", 0.6042, 0.5907, 0.8133], ["Zn", 0.6147, 0.033, 0.6796], ["O", 0.7593, 0.4738, 0.7516], ["Zn", 0.1603, 0.0258, 0.6236], ["B", 0.0806, 0.482, 0.7236], ["Zn", 0.1695, 0.346, 0.7674], ["O", 0.7909, 0.6217, 0.9658], ["O", 0.4079, 0.4711, 0.7443], ["O", 0.3425, 0.4543, 0.6434], ["O", 0.9557, 0.4926, 0.897], ["B", 0.1035, 0.9325, 0.9532], ["B", 0.9023, 0.2459, 0.8557], ["B", 0.0938, 0.4273, 0.9545], ["Zn", 0.4438, 0.6028, 0.9401], ["O", 0.8358, 0.557, 0.8641], ["B", 0.3196, 0.8573, 0.6802], ["O", 0.4925, 0.2051, 0.7538], ["O", 0.1267, 0.9575, 0.9254], ["O", 0.4961, 0.0131, 0.9645], ["O", 0.43, 0.4867, 0.91]]}, "structure_after_r2scan": {"lattice_angstrom": [[9.228, 5.328, 0.0], [-9.228, 5.328, 0.0], [0.0, 0.0, 48.187]], "sites_fractional": [["Si", 0.0037, 0.501, 0.5687], ["Si", 0.1645, 0.8345, 0.569], ["Si", 0.998, 0.0016, 0.5691], ["Si", 0.1725, 0.3347, 0.5682], ["Si", 0.3361, 0.6685, 0.5689], ["Si", 0.3329, 0.1645, 0.5701], ["Si", 0.4948, 0.4957, 0.5671], ["Si", 0.668, 0.8305, 0.5673], ["Si", 0.5019, 0.002, 0.5682], ["Si", 0.6672, 0.3353, 0.5687], ["Si", 0.8299, 0.6659, 0.567], ["Si", 0.8319, 0.1662, 0.5699], ["C", 0.168, 0.6686, 0.5561], ["C", 0.333, 0.9989, 0.5558], ["C", 0.1665, 0.1655, 0.5559], ["C", 0.3332, 0.5022, 0.5546], ["C", 0.5028, 0.8346, 0.5558], ["C", 0.4993, 0.3315, 0.5557], ["C", 0.6631, 0.6626, 0.5546], ["C", 0.8325, 0.0007, 0.5559], ["C", 0.6684, 0.1691, 0.5559], ["C", 0.8356, 0.5015, 0.5561], ["C", 0.9977, 0.8338, 0.5561], ["C", 0.0014, 0.3321, 0.5569], ["Si", 0.1671, 0.6672, 0.5167], ["Si", 0.3331, 0.9999, 0.5167], ["Si", 0.1666, 0.1662, 0.5168], ["Si", 0.3331, 0.5006, 0.516], ["Si", 0.5005, 0.8335, 0.5165], ["Si", 0.4994, 0.3323, 0.5166], ["Si", 0.6655, 0.6655, 0.5158], ["Si", 0.8334, 0.0007, 0.5166], ["Si", 0.6669, 0.167, 0.5166], ["Si", 0.8337, 0.5003, 0.5165], ["Si", 0.9999, 0.8337, 0.5166], ["Si", 0.0002, 0.3326, 0.517], ["C", 0.1667, 0.5, 0.5035], ["C", 0.3333, 0.8333, 0.5035], ["C", 0.1667, 1.0, 0.5035], ["C", 0.3333, 0.3333, 0.5035], ["C", 0.5, 0.6667, 0.5035], ["C", 0.5, 0.1667, 0.5035], ["C", 0.6667, 0.5, 0.5035], ["C", 0.8333, 0.8333, 0.5035], ["C", 0.6667, 1.0, 0.5035], ["C", 0.8333, 0.3333, 0.5035], ["C", 0.0, 0.6667, 0.5035], ["C", 0.0, 0.1667, 0.5035], ["Si", 0.1667, 0.5, 0.4642], ["Si", 0.3333, 0.8333, 0.4642], ["Si", 0.1667, 1.0, 0.4642], ["Si", 0.3333, 0.3333, 0.4642], ["Si", 0.5, 0.6667, 0.4642], ["Si", 0.5, 0.1667, 0.4642], ["Si", 0.6667, 0.5, 0.4642], ["Si", 0.8333, 0.8333, 0.4642], ["Si", 0.6667, 1.0, 0.4642], ["Si", 0.8333, 0.3333, 0.4642], ["Si", 0.0, 0.6667, 0.4642], ["Si", 0.0, 0.1667, 0.4642], ["C", 0.1667, 0.6667, 0.4511], ["C", 0.3333, 0.0, 0.4511], ["C", 0.1667, 0.1667, 0.4511], ["C", 0.3333, 0.5, 0.4511], ["C", 0.5, 0.8333, 0.4511], ["C", 0.5, 0.3333, 0.4511], ["C", 0.6667, 0.6667, 0.4511], ["C", 0.8333, 0.0, 0.4511], ["C", 0.6667, 0.1667, 0.4511], ["C", 0.8333, 0.5, 0.4511], ["C", 0.0, 0.8333, 0.4511], ["C", 0.0, 0.3333, 0.4511], ["Si", 0.1667, 0.6667, 0.4119], ["Si", 0.3333, 0.0, 0.4119], ["Si", 0.1667, 0.1667, 0.4119], ["Si", 0.3333, 0.5, 0.4119], ["Si", 0.5, 0.8333, 0.4119], ["Si", 0.5, 0.3333, 0.4119], ["Si", 0.6667, 0.6667, 0.4119], ["Si", 0.8333, 0.0, 0.4119], ["Si", 0.6667, 0.1667, 0.4119], ["Si", 0.8333, 0.5, 0.4119], ["Si", 0.0, 0.8333, 0.4119], ["Si", 0.0, 0.3333, 0.4119], ["C", 1.0, 0.5, 0.399], ["C", 0.1667, 0.8333, 0.399], ["C", 0.0, 0.0, 0.399], ["C", 0.1667, 0.3333, 0.399], ["C", 0.3333, 0.6667, 0.399], ["C", 0.3333, 0.1667, 0.399], ["C", 0.5, 0.5, 0.399], ["C", 0.6667, 0.8333, 0.399], ["C", 0.5, 1.0, 0.399], ["C", 0.6667, 0.3333, 0.399], ["C", 0.8333, 0.6667, 0.399], ["C", 0.8333, 0.1667, 0.399], ["Si", 1.0, 0.5, 0.3597], ["Si", 0.1667, 0.8333, 0.3597], ["Si", 0.0, 0.0, 0.3597], ["Si", 0.1667, 0.3333, 0.3597], ["Si", 0.3333, 0.6667, 0.3597], ["Si", 0.3333, 0.1667, 0.3597], ["Si", 0.5, 0.5, 0.3597], ["Si", 0.6667, 0.8333, 0.3597], ["Si", 0.5, 1.0, 0.3597], ["Si", 0.6667, 0.3333, 0.3597], ["Si", 0.8333, 0.6667, 0.3597], ["Si", 0.8333, 0.1667, 0.3597], ["C", 0.1667, 0.6667, 0.3466], ["C", 0.3333, 0.0, 0.3466], ["C", 0.1667, 0.1667, 0.3466], ["C", 0.3333, 0.5, 0.3466], ["C", 0.5, 0.8333, 0.3466], ["C", 0.5, 0.3333, 0.3466], ["C", 0.6667, 0.6667, 0.3466], ["C", 0.8333, 0.0, 0.3466], ["C", 0.6667, 0.1667, 0.3466], ["C", 0.8333, 0.5, 0.3466], ["C", 0.0, 0.8333, 0.3466], ["C", 0.0, 0.3333, 0.3466], ["H", 0.1667, 0.6667, 0.3244], ["H", 0.3333, 0.0, 0.3244], ["H", 0.1667, 0.1667, 0.3244], ["H", 0.3333, 0.5, 0.3244], ["H", 0.5, 0.8333, 0.3244], ["H", 0.5, 0.3333, 0.3244], ["H", 0.6667, 0.6667, 0.3244], ["H", 0.8333, 0.0, 0.3244], ["H", 0.6667, 0.1667, 0.3244], ["H", 0.8333, 0.5, 0.3244], ["H", 0.0, 0.8333, 0.3244], ["H", 0.0, 0.3333, 0.3244], ["Si", 0.002, 0.4972, 0.0009], ["Si", 0.1637, 0.8341, 0.0008], ["Si", 0.0022, 0.9961, 0.9996], ["Si", 0.1646, 0.3343, 0.0009], ["Si", 0.3337, 0.6653, 0.9996], ["Si", 0.3321, 0.1674, 0.9999], ["Si", 0.5025, 0.4991, 0.0013], ["Si", 0.6683, 0.8339, 0.9997], ["Si", 0.497, 1.0, 0.9989], ["Si", 0.666, 0.3352, 0.0012], ["Si", 0.8262, 0.6586, 0.9992], ["Si", 0.8341, 0.1669, 0.9999], ["C", 0.1676, 0.6679, 0.0125], ["C", 0.332, 0.9996, 0.0132], ["C", 0.165, 0.1667, 0.0125], ["C", 0.3345, 0.4995, 0.0128], ["C", 0.5005, 0.8344, 0.012], ["C", 0.4992, 0.3323, 0.0142], ["C", 0.6667, 0.668, 0.0135], ["C", 0.8358, 0.0003, 0.012], ["C", 0.6655, 0.166, 0.0119], ["C", 0.8353, 0.4985, 0.0131], ["C", 0.9943, 0.8272, 0.013], ["C", 0.9981, 0.3308, 0.0142], ["Si", 0.167, 0.6673, 0.0521], ["Si", 0.3334, 0.9999, 0.0521], ["Si", 0.1662, 0.1667, 0.052], ["Si", 0.3339, 0.5, 0.0522], ["Si", 0.4998, 0.8336, 0.0517], ["Si", 0.4994, 0.3328, 0.0526], ["Si", 0.667, 0.6673, 0.0523], ["Si", 0.8343, 0.0002, 0.0518], ["Si", 0.6662, 0.1665, 0.0519], ["Si", 0.834, 0.4999, 0.0523], ["Si", 0.9981, 0.8315, 0.0521], ["Si", 0.9993, 0.3324, 0.0527], ["C", 0.1667, 0.5, 0.0652], ["C", 0.3333, 0.8333, 0.0652], ["C", 0.1667, 1.0, 0.0652], ["C", 0.3333, 0.3333, 0.0652], ["C", 0.5, 0.6667, 0.0652], ["C", 0.5, 0.1667, 0.0652], ["C", 0.6667, 0.5, 0.0652], ["C", 0.8333, 0.8333, 0.0652], ["C", 0.6667, 1.0, 0.0652], ["C", 0.8333, 0.3333, 0.0652], ["C", 0.0, 0.6667, 0.0652], ["C", 0.0, 0.1667, 0.0652], ["Si", 0.1667, 0.5, 0.1045], ["Si", 0.3333, 0.8333, 0.1045], ["Si", 0.1667, 1.0, 0.1045], ["Si", 0.3333, 0.3333, 0.1045], ["Si", 0.5, 0.6667, 0.1045], ["Si", 0.5, 0.1667, 0.1045], ["Si", 0.6667, 0.5, 0.1045], ["Si", 0.8333, 0.8333, 0.1045], ["Si", 0.6667, 1.0, 0.1045], ["Si", 0.8333, 0.3333, 0.1045], ["Si", 0.0, 0.6667, 0.1045], ["Si", 0.0, 0.1667, 0.1045], ["C", 0.1667, 0.6667, 0.1176], ["C", 0.3333, 0.0, 0.1176], ["C", 0.1667, 0.1667, 0.1176], ["C", 0.3333, 0.5, 0.1176], ["C", 0.5, 0.8333, 0.1176], ["C", 0.5, 0.3333, 0.1176], ["C", 0.6667, 0.6667, 0.1176], ["C", 0.8333, 0.0, 0.1176], ["C", 0.6667, 0.1667, 0.1176], ["C", 0.8333, 0.5, 0.1176], ["C", 0.0, 0.8333, 0.1176], ["C", 0.0, 0.3333, 0.1176], ["Si", 0.1667, 0.6667, 0.1568], ["Si", 0.3333, 0.0, 0.1568], ["Si", 0.1667, 0.1667, 0.1568], ["Si", 0.3333, 0.5, 0.1568], ["Si", 0.5, 0.8333, 0.1568], ["Si", 0.5, 0.3333, 0.1568], ["Si", 0.6667, 0.6667, 0.1568], ["Si", 0.8333, 0.0, 0.1568], ["Si", 0.6667, 0.1667, 0.1568], ["Si", 0.8333, 0.5, 0.1568], ["Si", 0.0, 0.8333, 0.1568], ["Si", 0.0, 0.3333, 0.1568], ["C", 1.0, 0.5, 0.1697], ["C", 0.1667, 0.8333, 0.1697], ["C", 0.0, 0.0, 0.1697], ["C", 0.1667, 0.3333, 0.1697], ["C", 0.3333, 0.6667, 0.1697], ["C", 0.3333, 0.1667, 0.1697], ["C", 0.5, 0.5, 0.1697], ["C", 0.6667, 0.8333, 0.1697], ["C", 0.5, 1.0, 0.1697], ["C", 0.6667, 0.3333, 0.1697], ["C", 0.8333, 0.6667, 0.1697], ["C", 0.8333, 0.1667, 0.1697], ["Si", 1.0, 0.5, 0.209], ["Si", 0.1667, 0.8333, 0.209], ["Si", 0.0, 0.0, 0.209], ["Si", 0.1667, 0.3333, 0.209], ["Si", 0.3333, 0.6667, 0.209], ["Si", 0.3333, 0.1667, 0.209], ["Si", 0.5, 0.5, 0.209], ["Si", 0.6667, 0.8333, 0.209], ["Si", 0.5, 1.0, 0.209], ["Si", 0.6667, 0.3333, 0.209], ["Si", 0.8333, 0.6667, 0.209], ["Si", 0.8333, 0.1667, 0.209], ["C", 0.1667, 0.6667, 0.2221], ["C", 0.3333, 0.0, 0.2221], ["C", 0.1667, 0.1667, 0.2221], ["C", 0.3333, 0.5, 0.2221], ["C", 0.5, 0.8333, 0.2221], ["C", 0.5, 0.3333, 0.2221], ["C", 0.6667, 0.6667, 0.2221], ["C", 0.8333, 0.0, 0.2221], ["C", 0.6667, 0.1667, 0.2221], ["C", 0.8333, 0.5, 0.2221], ["C", 0.0, 0.8333, 0.2221], ["C", 0.0, 0.3333, 0.2221], ["H", 0.1667, 0.6667, 0.2443], ["H", 0.3333, 0.0, 0.2443], ["H", 0.1667, 0.1667, 0.2443], ["H", 0.3333, 0.5, 0.2443], ["H", 0.5, 0.8333, 0.2443], ["H", 0.5, 0.3333, 0.2443], ["H", 0.6667, 0.6667, 0.2443], ["H", 0.8333, 0.0, 0.2443], ["H", 0.6667, 0.1667, 0.2443], ["H", 0.8333, 0.5, 0.2443], ["H", 0.0, 0.8333, 0.2443], ["H", 0.0, 0.3333, 0.2443], ["O", 0.601, 0.8044, 0.7463], ["Zn", 0.1615, 0.367, 0.6662], ["Zn", 0.0844, 0.8542, 0.6912], ["O", 0.0222, 0.9819, 0.9658], ["O", 0.9343, 0.4911, 0.8013], ["O", 0.1083, 0.1004, 0.7521], ["O", 0.0208, 0.486, 0.9673], ["O", 0.275, 0.0333, 0.8856], ["O", 0.187, 0.7484, 0.6891], ["O", 0.3937, 0.2227, 0.8362], ["O", 0.1568, 0.3559, 0.967], ["O", 0.8217, 0.1607, 0.6042], ["Zn", 0.3641, 0.636, 0.6413], ["O", 0.7489, 0.7416, 0.6425], ["Zn", 0.6555, 0.1708, 0.6216], ["O", 0.8453, 0.2705, 0.8526], ["O", 0.1099, 0.4446, 0.9261], ["B", 0.8621, 0.4497, 0.7341], ["O", 0.2369, 0.2326, 0.8835], ["Zn", 0.0265, 0.5592, 0.68], ["B", 0.6687, 0.7955, 0.6567], ["O", 0.506, 0.005, 0.6022], ["O", 0.875, 0.5317, 0.7107], ["Zn", 0.8301, 0.5715, 0.7803], ["O", 0.6376, 0.4687, 0.927], ["Zn", 0.6712, 0.0773, 0.8229], ["O", 0.6768, 0.8381, 0.966], ["B", 0.8808, 0.3952, 0.8669], ["B", 0.0286, 0.5175, 0.6298], ["B", 0.3081, 0.4107, 0.7242], ["O", 0.3746, 0.8196, 0.6545], ["Zn", 0.3937, 0.0532, 0.7176], ["B", 0.9851, 0.3808, 0.9114], ["O", 0.0728, 0.1054, 0.7029], ["O", 0.1779, 0.3976, 0.7366], ["B", 0.8065, 0.6223, 0.708], ["Zn", 0.2927, 0.9744, 0.8495], ["Zn", 0.3714, 0.8222, 0.9418], ["O", 0.054, 0.4071, 0.6956], ["O", 0.9674, 0.4146, 0.7404], ["O", 0.9892, 0.9978, 0.6033], ["Zn", 0.7446, 0.4918, 0.63], ["O", 0.1396, 0.5203, 0.6448], ["O", 0.747, 0.0094, 0.9284], ["O", 0.6122, 0.4033, 0.6618], ["O", 0.3285, 0.1623, 0.6036], ["O", 0.6463, 0.3143, 0.8254], ["O", 0.1561, 0.8502, 0.9666], ["B", 0.0784, 0.088, 0.6743], ["O", 0.0108, 0.5006, 0.6021], ["Zn", 0.331, 0.8498, 0.6177], ["O", 0.6858, 0.8141, 0.6014], ["B", 0.5121, 0.2042, 0.8315], ["O", 0.6595, 0.1057, 0.7833], ["O", 0.8845, 0.7521, 0.6975], ["B", 0.6509, 0.8787, 0.9404], ["B", 0.7243, 0.45, 0.8381], ["O", 0.6659, 0.5641, 0.7167], ["O", 0.3244, 0.4184, 0.6967], ["Zn", 0.4931, 0.1803, 0.9491], ["O", 0.6498, 0.581, 0.7823], ["O", 0.527, 0.5007, 0.9673], ["O", 0.804, 0.6653, 0.6019], ["B", 0.2256, 0.9329, 0.9096], ["O", 0.5297, 0.7895, 0.9262], ["B", 0.5907, 0.2767, 0.6739], ["O", 0.1253, 0.0009, 0.6626], ["B", 0.9735, 0.4003, 0.7963], ["O", 0.674, 0.3398, 0.6026], ["O", 0.6554, 0.3538, 0.967], ["O", 0.3282, 0.1649, 0.9665], ["O", 0.7154, 0.0338, 0.718], ["O", 0.8662, 0.2532, 0.9188], ["O", 0.8405, 0.1778, 0.9661], ["B", 0.8206, 0.1454, 0.9386], ["O", 0.1645, 0.8721, 0.8212], ["O", 0.6995, 0.5553, 0.8284], ["Zn", 0.8881, 0.0632, 0.6291], ["B", 0.7484, 0.7454, 0.6144], ["Zn", 0.5763, 0.6173, 0.7475], ["B", 0.1259, 0.0666, 0.7261], ["B", 0.3164, 0.1783, 0.8932], ["O", 0.9272, 0.5318, 0.6453], ["O", 0.4516, 0.4479, 0.8135], ["O", 0.4882, 0.0674, 0.8341], ["O", 0.1607, 0.841, 0.6033], ["O", 0.2334, 0.3135, 0.838], ["O", 0.0372, 0.1647, 0.6576], ["Zn", 0.5598, 0.3615, 0.7321], ["B", 0.6598, 0.918, 0.7317], ["O", 0.016, 0.3093, 0.7945], ["O", 0.2771, 0.8454, 0.911], ["O", 0.5252, 0.2395, 0.6997], ["O", 0.4736, 0.4834, 0.6014], ["O", 0.021, 0.2042, 0.8658], ["Zn", 0.5019, 0.4936, 0.6739], ["B", 0.0758, 0.8209, 0.8016], ["O", 0.8161, 0.0507, 0.8373], ["O", 0.195, 0.9886, 0.7216], ["O", 0.7214, 0.9415, 0.6563], ["O", 0.4333, 0.9207, 0.6986], ["B", 0.6613, 0.4956, 0.956], ["B", 0.3629, 0.3326, 0.8295], ["B", 0.5013, 0.4082, 0.9158], ["O", 0.44, 0.2513, 0.9089], ["O", 0.346, 0.6815, 0.6025], ["B", 0.5805, 0.1338, 0.7683], ["O", 0.5413, 0.6941, 0.6681], ["O", 0.2067, 0.3479, 0.6019], ["O", 0.9882, 0.7676, 0.7817], ["B", 0.3403, 0.4123, 0.6148], ["O", 0.33, 0.6563, 0.9656], ["O", 0.6348, 0.188, 0.6614], ["B", 0.1613, 0.2474, 0.8624], ["B", 0.5967, 0.5277, 0.8077], ["Zn", 0.6254, 0.0169, 0.68], ["O", 0.7529, 0.4162, 0.7523], ["Zn", 0.1617, 0.0158, 0.6223], ["B", 0.0671, 0.4077, 0.7228], ["Zn", 0.0805, 0.2389, 0.7665], ["O", 0.792, 0.6203, 0.9659], ["O", 0.4081, 0.4179, 0.743], ["O", 0.3442, 0.4327, 0.6429], ["O", 0.9776, 0.4482, 0.8877], ["B", 0.1089, 0.9359, 0.9537], ["B", 0.8965, 0.1713, 0.8519], ["B", 0.0993, 0.4319, 0.9546], ["Zn", 0.4389, 0.5906, 0.9406], ["O", 0.8188, 0.4761, 0.8587], ["B", 0.3284, 0.8262, 0.6806], ["O", 0.4916, 0.1526, 0.754], ["O", 0.1387, 0.9628, 0.9257], ["O", 0.4938, 0.0057, 0.9643], ["O", 0.4222, 0.4678, 0.9111]]}, "definitions": "The barrier for holes is the channel's valence edge less the insulator's, and that for electrons is the insulator's conduction edge less the channel's. By our own rule, the glass's valence edge passes over one filled level for every 20 anions, which in oxides usually puts it 0.2 to 0.7 eV under the highest, and with nitrogen can put it further. Its conduction edge passes over up to as many empty levels that are spread over fewer than ten atoms.", "run_times": ["r²SCAN and HSE06 on the channel's crystal (8 atoms): 8 s on 16 vCPUs (Intel Xeon).", "melt, quench and vibrations of the glass with PET-MAD, 6 runs (138 atoms): 1,757 to 4,021 s each on 4 vCPUs (AMD EPYC, Intel Xeon).", "r²SCAN relaxation of the glass in the DFT code, 6 runs (138 atoms): 434 to 750 s each on 16 vCPUs (Intel Xeon).", "levels of the glass in the DFT code, once with HSE06 and twice with dielectric-dependent PBE0, 6 runs (138 atoms): 511 to 1,264 s each on 16 vCPUs (Intel Xeon).", "melt and quench of the insulator on the channel with PET-MAD, 10 runs (302 atoms): 878 to 2,136 s each on 16 vCPUs (AMD EPYC, Intel Xeon).", "r²SCAN relaxation of the stack in the DFT code, 10 runs (398 atoms): 203 to 544 s each on 16 vCPUs (Intel Xeon)."]}